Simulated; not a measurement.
{"formula": "SrAl2O4", "space_group": "Pnma", "property": "electric field gradients and quadrupole couplings", "method": {"name": "r²SCAN", "program": "dft", "known_error": "In our tests on 74 crystals, 83 quadrupole couplings of various elements lay typically 10% from the measured ones, and within 25% four times in five, though small ones can be far off."}, "notes": ["The gradients are for atoms at rest. Vzz is the tensor's principal value of largest size. A coupling is the size of eQVzz/h, for the isotope's tabulated quadrupole moment Q (Stone, IAEA, INDC(NDS)-0833, 2021). A site's number counts its element's sites in the structure's order.", "The remaining notes are on the crystal's structure and ground state.", "The gap in r²SCAN is typically 20 to 30% too narrow, by our tests."], "caution": "The crystal's structure or ground state is in some doubt; see the notes after the results.", "values": {"sites": {"Sr": {"Vzz_1e21_V_per_m2": 11.7, "asymmetry": 0.69, "isotope": "87Sr", "quadrupole_coupling_size_MHz": 86.1, "highest_NQR_line_MHz": 13.8}, "Al1": {"Vzz_1e21_V_per_m2": 0.91, "asymmetry": 0.45, "Vzz_axis": "at 45° to its shortest bond (to O)", "isotope": "27Al", "quadrupole_coupling_size_MHz": 3.24, "highest_NQR_line_MHz": 0.938}, "Al2": {"Vzz_1e21_V_per_m2": 1.52, "asymmetry": 0.6, "Vzz_axis": "towards a neighbouring O", "isotope": "27Al", "quadrupole_coupling_size_MHz": 5.4, "highest_NQR_line_MHz": 1.53}, "O1": {"Vzz_1e21_V_per_m2": -2.91, "asymmetry": 0.12, "isotope": "17O", "quadrupole_coupling_size_MHz": 1.8, "highest_NQR_line_MHz": 0.539}, "O2": {"Vzz_1e21_V_per_m2": -3.96, "asymmetry": 0.35, "isotope": "17O", "quadrupole_coupling_size_MHz": 2.45, "highest_NQR_line_MHz": 0.718}, "O3": {"Vzz_1e21_V_per_m2": -3.33, "asymmetry": 0.05, "isotope": "17O", "quadrupole_coupling_size_MHz": 2.06, "highest_NQR_line_MHz": 0.618}, "O4": {"Vzz_1e21_V_per_m2": -4.3, "asymmetry": 0.39, "isotope": "17O", "quadrupole_coupling_size_MHz": 2.66, "highest_NQR_line_MHz": 0.777}}}, "structure": {"cell": {"a": 9.231, "b": 2.906, "c": 10.6}, "sites": [["Sr", "4c", 0.243, 0.25, 0.1575], ["Al", "4c", 0.0635, 0.25, 0.3936], ["Al", "4c", 0.0783, 0.25, 0.8989], ["O", "4c", 0.0692, 0.25, 0.5726], ["O", "4c", 0.2989, 0.25, 0.8569], ["O", "4c", 0.3902, 0.25, 0.5147], ["O", "4c", 0.4743, 0.25, 0.2863]], "relaxed_in": "r²SCAN", "starting_structure": "a guess, made by putting other elements into a known structure and scaling its cell"}, "ground_state": {"method": "r²SCAN", "program": "dft", "energy_above_hull_meV_per_atom": 162, "magnetic_order": "none"}, "notes_on_the_results": {"notes": ["By Löwdin's projections, Al1's p orbital along the axis of Vzz holds 0.41 electrons, and the two across it 0.42 each on average; Al2's p orbital along the axis of Vzz holds 0.42 electrons, and the two across it 0.42 each on average. These counts move charge from anions to cations, so they compare only between sites with like neighbours, and to about 0.03 electron. In our tests an imbalance of under 0.2 electron followed the gradient poorly.", "The remaining notes are on the crystal's structure and ground state.", "The crystal lies 162 meV per atom above another structure of this formula, a measured one (COD 2002284) in space group P2_1."]}, "run_times": {"this_property": ["r²SCAN single point with electric field gradients (28 atoms, 132 k-points): 10 s on 16 vCPUs (Intel Xeon).", "r²SCAN single point (28 atoms, 132 k-points): 11 s on 16 vCPUs (Intel Xeon).", "Together these used 5.6 vCPU-minutes."]}}